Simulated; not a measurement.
{"formula": "TlHg3Sb2Br3", "space_group": "Pbcm", "property": "Bader charges", "method": {"name": "r²SCAN+rVV10, with Bader's analysis of the density", "program": "our DFT code", "known_error": "In our tests on over 100 crystals, our DFT code's and VASP's mean charges of an element differed by 0.01 e in the median, and by about 0.3 e at most, in perchlorates, where our DFT code's match a calculation with all the electrons."}, "notes": ["A Bader charge is not an oxidation state: in a salt it's usually smaller, and in an alloy it also counts how the atoms share the space.", "Our own script averages the atoms' charges, and gives any maximum of the density on a bond between two like atoms of a non-metal or metalloid to those atoms.", "The values leave out spin–orbit coupling.", "The remaining notes are on the crystal's structure and ground state.", "Without spin–orbit coupling, the gap in r²SCAN+rVV10 of a halide of Tl or Pb is typically about 10% too narrow."], "values": {"mean_charges_e": {"Tl": 0.68, "Hg": 0.19, "Sb": 0.28, "Br": -0.6}, "mean_basin_volumes_Å3": {"Tl": 33.1, "Hg": 28.3, "Sb": 30.2, "Br": 36.2}}, "structure": {"cell": {"a": 6.626, "b": 13.177, "c": 13.145}, "sites": [["Tl", "4d", 0.0088, 0.2465, 0.25], ["Hg", "4a", 0, 0, 0], ["Hg", "4c", 0.4625, 0.25, 0], ["Hg", "4d", 0.4612, 0.4866, 0.25], ["Sb", "8e", 0.3704, 0.0597, 0.5563], ["Br", "4c", 0.8987, 0.25, 0], ["Br", "4d", 0.1023, 0.9954, 0.25], ["Br", "4d", 0.4625, 0.7057, 0.25]], "relaxed_in": "r²SCAN+rVV10", "starting_structure": "a measured one from the Crystallography Open Database"}, "ground_state": {"method": "r²SCAN+rVV10", "program": "our DFT code", "energy_above_hull_meV_per_atom": 0, "magnetic_order": "none"}, "run_times": {"this_property": ["Our DFT code, r²SCAN+rVV10 single point with Bader charges (36 atoms, 32 k-points): 41 s on 16 vCPUs (AMD EPYC)."]}}